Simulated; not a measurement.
{"formula": "CaLa2PdIn3Ge2", "space_group": "Amm2", "property": "orbital make-up of the electronic states", "method": {"name": "r²SCAN, with Löwdin's projections of the states", "program": "our DFT code", "known_error": "In our tests on 61 crystals, our DFT code and VASP agreed within 0.05 eV on a centre and 1 point on a share nine times in ten, but another choice of orbitals often changes a share by 10 to 60% of itself, and typically moves a centre by 0.1 eV, or by 0.3 for an early metal's d and 0.7 for a metal's p."}, "notes": ["Our DFT code projects the states on free atoms' orbitals, made orthogonal by Löwdin's method, and our own script averages over energy, so counts and shares are approximate.", "A shell's centre is the mean energy of the middle 80% of its filled states, over all its element's atoms, and its marks are the means around their 10% and 90% points. Its count includes its share of the bonds, so a formally empty shell has one too.", "Energies are from the Fermi level, and states are counted down to −12 eV, or −17 for La 5d, In 5s, In 5p, Ge 4s and Ge 4p. A shell may have gaps between its marks, so its centre is a mean and needn't be a level. Weight in a distant band can pull a mark far out, and the centre too.", "Densities of states are of both spins, and are converged to about 5%, except beside narrow peaks and in dips. Those at the Fermi level are averaged over about 0.1 eV, so beside a steep edge they take in its tail.", "The rest of the states lies in shells that aren't named, such as most elements' outer s, or in no orbital, as between the atoms. Most metals' empty p shells aren't projected on, so their neighbours' counts and shares take in part of that weight.", "The empty d shell of Ca is projected on for the shares, and not for the counts.", "The d shells of Ca and La are wide enough to take in part of the neighbours' states, so their weight in the filled states and at the Fermi level can be too high.", "The f shell of La is empty in the free atom, so its count is mixed in from other states, and its weight in the filled states and at the Fermi level depends much on the projection.", "These states are calculated without spin–orbit coupling, which would split In 5p."], "structure": {"cell": {"a": 4.496, "b": 12.999, "c": 7.54}, "sites": [["Ca", "2a", 0, 0, 0], ["La", "4d", 0, 0.2059, 0.3855], ["Pd", "2a", 0, 0, 0.5948], ["In", "2b", 0.5, 0, 0.3515], ["In", "4e", 0.5, 0.1185, 0.7118], ["Ge", "4e", 0.5, 0.1663, 0.0925]], "relaxed_in": "r²SCAN", "starting_structure": "a calculated one from the Open Quantum Materials Database"}, "values": {"filled_shells": {"La 5d": {"electrons_per_atom": 2.2, "centre_eV": -2.43, "lower_mark_eV": -7.1, "upper_mark_eV": -0.5}, "La 4f": {"electrons_per_atom": 0.2, "centre_eV": -1.74, "lower_mark_eV": -4.6, "upper_mark_eV": -0.3}, "Pd 4d": {"electrons_per_atom": 9.3, "centre_eV": -3.34, "lower_mark_eV": -4.2, "upper_mark_eV": -2.4}, "In 5s": {"electrons_per_atom": 1.1, "centre_eV": -5.78, "lower_mark_eV": -8.6, "upper_mark_eV": -1.7}, "In 5p": {"electrons_per_atom": 2.1, "centre_eV": -2.91, "lower_mark_eV": -7.5, "upper_mark_eV": -0.7}, "Ge 4s": {"electrons_per_atom": 1.4, "centre_eV": -8.47, "lower_mark_eV": -9.4, "upper_mark_eV": -4.5}, "Ge 4p": {"electrons_per_atom": 3.0, "centre_eV": -2.38, "lower_mark_eV": -5.1, "upper_mark_eV": -1.1}}, "states_at_the_fermi_level_per_eV_per_atom": 0.37, "mean_states_per_eV_per_atom_in_ranges_from_the_fermi_level": {"−1.5 to 0 eV": 0.44, "−0.3 to 0 eV": 0.33, "0 to 0.3 eV": 0.42, "0 to 1.5 eV": 0.62}, "shares_at_the_fermi_level_percent": {"La 5d": 36, "In 5p": 23, "Ge 4p": 8, "Pd 4d": 7, "In 5s": 7, "Ca 3d": 6, "La 4f": 5, "Ge 4s": 3, "the rest": 5}, "states_at_the_fermi_level_per_eV_per_atom_of_its_element": {"Ca 3d": 0.22, "La 5d": 0.61, "La 4f": 0.077, "Pd 4d": 0.25, "In 5s": 0.077, "In 5p": 0.25, "Ge 4s": 0.052, "Ge 4p": 0.13}}, "ground_state": {"method": "r²SCAN", "program": "our DFT code", "energy_above_hull_meV_per_atom": 1, "magnetic_order": "none"}, "notes_on_the_results": {"notes": ["Within 1.5 eV of the Fermi level the density of states, per eV and atom and averaged over about 0.1 eV, is highest (1.06) at +1.35 eV. Within 1.5 eV of the Fermi level it is lowest (0.24) at −0.45 eV."]}, "run_times": {"this_property": ["Our DFT code, r²SCAN single point with density of states, 2 runs (9 atoms, 288 k-points, 1,500-point k-mesh for the density of states): 53 to 61 s each on 16 vCPUs (AMD EPYC).", "Of these, the runs added for the analysis of the shells (methods run: r²SCAN) used 16 vCPU-minutes.", "Of these, the runs added for the analysis of the Fermi level (methods run: r²SCAN) used 14 vCPU-minutes.", "A calculation may also rest on runs that weren't added for it."]}}